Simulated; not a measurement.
{"series": "Binding of L, with a charge of −1, to give In(III) with 1 × L, at a net charge of +2", "what_changes": "the ligand L", "about": "These values are gathered from the members' own records, and the series may have further members that aren't given here. A pair of members is compared in the methods that have both. The methods disagree on it if two put it in opposite orders, each by more than any stated margin, and it's otherwise too close to tell if one is within that margin. Signs are counted likewise. A percentage is null where the mean size is within the margin. Agreement between methods doesn't show that they're right.", "quantities": [{"quantity": "log₁₀ K of binding, with 12 outer waters", "methods_and_checks": ["Single points in def2-TZVPD and SMD water, with any CCSD(T) in a local approximation (DLPNO) and near its basis limit, on B3LYP-D4's structures and vibrations of the lowest forms that a learned potential proposed, at 25 °C. Any CCSD(T) has ωB97M-V's outer waters. All methods share their arrangements, which scatter by about 6 kJ/mol a solute, so small differences between members may be chance. Against 553 binding constants that were measured, or follow from measured constants, ωB97M-V's values with 12 outer waters were 2.5 powers of ten off on average (50% of their mean size), with a mean error of +1.8. The other methods' average misses were: PBE0-D3(BJ) 3.3, r²SCAN-D4 2.9, CCSD(T) 2.5 (on 131). Between like-charged cases that differ only in the ion or the ligand, the 2741 changes were off by 67% of their measured mean size, and 92% of the 1754 of a power of ten or more had the right sign. Within one oxidation state, the 2708 changes were off by 67% of their measured mean size, and 92% of the 1736 of a power of ten or more had the right sign. The check of ωB97M-V, whose marks were 2 powers of ten, 50% and 85%, was missed."], "members": [{"member": "1,2,3-triazole, as C₂H₂N₃⁻", "note": "[In(H₂O)₆]³⁺ + C₂H₂N₃⁻ ⇌ [In(C₂H₃N₃)(OH)(H₂O)₄]²⁺ + H₂O.", "ωB97M-V": 8.4, "PBE0-D3(BJ)": 7.5, "r²SCAN-D4": 7.5, "CCSD(T)": 8.7}, {"member": "1,2,4-triazole, as C₂H₂N₃⁻", "note": "[In(H₂O)₆]³⁺ + C₂H₂N₃⁻ ⇌ [In(C₂H₃N₃)(OH)(H₂O)₄]²⁺ + H₂O.", "ωB97M-V": 8.0, "PBE0-D3(BJ)": 7.4, "r²SCAN-D4": 6.9, "CCSD(T)": 8.3}, {"member": "3-amino-1,2,4-triazole, as C₂H₃N₄⁻", "note": "[In(H₂O)₆]³⁺ + C₂H₃N₄⁻ ⇌ [In(C₂H₄N₄)(OH)(H₂O)₄]²⁺ + H₂O.", "ωB97M-V": 12.0, "PBE0-D3(BJ)": 11.8, "r²SCAN-D4": 11.7, "CCSD(T)": 11.4}, {"member": "5-aminotetrazolate, as CH₂N₅⁻", "note": "[In(H₂O)₆]³⁺ + CH₂N₅⁻ ⇌ [In(CH₃N₅)(OH)(H₂O)₄]²⁺ + H₂O.", "ωB97M-V": 5.3, "PBE0-D3(BJ)": 5.7, "r²SCAN-D4": 6.0, "CCSD(T)": 4.6}, {"member": "8-hydroxyquinolinate, as C₉H₆NO⁻", "note": "[In(H₂O)₆]³⁺ + C₉H₆NO⁻ ⇌ [In(C₉H₆NO)(H₂O)₄]²⁺ + 2 H₂O. Its record lists a doubt.", "ωB97M-V": 15.1, "PBE0-D3(BJ)": 16.2, "r²SCAN-D4": 14.3}, {"member": "L-alaninate, as C₃H₆NO₂⁻", "note": "[In(H₂O)₆]³⁺ + C₃H₆NO₂⁻ ⇌ [In(C₃H₇NO₂)(OH)(H₂O)₄]²⁺ + H₂O. Its record lists a doubt.", "ωB97M-V": 9.3, "PBE0-D3(BJ)": 9.3, "r²SCAN-D4": 9.4, "CCSD(T)": 10.8}, {"member": "L-histidinate, as C₆H₈N₃O₂⁻", "note": "[In(H₂O)₆]³⁺ + C₆H₈N₃O₂⁻ ⇌ [In(C₆H₈N₃O₂)(H₂O)₃]²⁺ + 3 H₂O. Its record lists a doubt.", "ωB97M-V": 13.0, "PBE0-D3(BJ)": 15.0, "r²SCAN-D4": 12.2}, {"member": "L-lactate, as C₃H₅O₃⁻", "note": "[In(H₂O)₆]³⁺ + C₃H₅O₃⁻ ⇌ [In(C₃H₅O₃)(H₂O)₄]²⁺ + 2 H₂O.", "ωB97M-V": 4.9, "PBE0-D3(BJ)": 5.9, "r²SCAN-D4": 4.8, "CCSD(T)": 6.6}, {"member": "L-methioninate, as C₅H₁₀NO₂S⁻", "note": "[In(H₂O)₆]³⁺ + C₅H₁₀NO₂S⁻ ⇌ [In(C₅H₁₀NO₂S)(H₂O)₄]²⁺ + 2 H₂O.", "ωB97M-V": 7.6, "PBE0-D3(BJ)": 8.0, "r²SCAN-D4": 7.8}, {"member": "L-prolinate, as C₅H₈NO₂⁻", "note": "[In(H₂O)₆]³⁺ + C₅H₈NO₂⁻ ⇌ [In(C₅H₈NO₂)(H₂O)₄]²⁺ + 2 H₂O.", "ωB97M-V": 10.2, "PBE0-D3(BJ)": 10.5, "r²SCAN-D4": 9.5, "CCSD(T)": 12.3}, {"member": "L-serinate, as C₃H₆NO₃⁻", "note": "[In(H₂O)₆]³⁺ + C₃H₆NO₃⁻ ⇌ [In(C₃H₆NO₃)(H₂O)₄]²⁺ + 2 H₂O.", "ωB97M-V": 11.1, "PBE0-D3(BJ)": 13.7, "r²SCAN-D4": 12.0, "CCSD(T)": 12.8}, {"member": "acetate, as C₂H₃O₂⁻", "note": "[In(H₂O)₆]³⁺ + C₂H₃O₂⁻ ⇌ [In(C₂H₃O₂)(H₂O)₅]²⁺ + H₂O.", "ωB97M-V": 5.1, "PBE0-D3(BJ)": 3.7, "r²SCAN-D4": 5.1}, {"member": "acetohydroxamate, as C₂H₄NO₂⁻", "note": "[In(H₂O)₆]³⁺ + C₂H₄NO₂⁻ ⇌ [In(C₂H₄NO₂)(H₂O)₄]²⁺ + 2 H₂O.", "ωB97M-V": 11.5, "PBE0-D3(BJ)": 12.2, "r²SCAN-D4": 10.9, "CCSD(T)": 13.0}, {"member": "acetylacetonate, as C₅H₇O₂⁻", "note": "[In(H₂O)₆]³⁺ + C₅H₇O₂⁻ ⇌ [In(C₅H₇O₂)(H₂O)₄]²⁺ + 2 H₂O. Its record lists a doubt.", "ωB97M-V": 11.4, "PBE0-D3(BJ)": 12.5, "r²SCAN-D4": 11.5, "CCSD(T)": 12.4}, {"member": "benzimidazole, as C₇H₅N₂⁻", "note": "[In(H₂O)₆]³⁺ + C₇H₅N₂⁻ ⇌ [In(C₇H₆N₂)(OH)(H₂O)₄]²⁺ + H₂O.", "ωB97M-V": 14.7, "PBE0-D3(BJ)": 13.9, "r²SCAN-D4": 13.5}, {"member": "benzoate, as C₇H₅O₂⁻", "note": "[In(H₂O)₆]³⁺ + C₇H₅O₂⁻ ⇌ [In(C₇H₅O₂)(H₂O)₅]²⁺ + H₂O.", "ωB97M-V": 5.3, "PBE0-D3(BJ)": 4.2, "r²SCAN-D4": 5.3}, {"member": "benzotriazole, as C₆H₄N₃⁻", "note": "[In(H₂O)₆]³⁺ + C₆H₄N₃⁻ ⇌ [In(C₆H₄N₃)(H₂O)₅]²⁺ + H₂O.", "ωB97M-V": 5.2, "PBE0-D3(BJ)": 3.5, "r²SCAN-D4": 4.0}, {"member": "bicinate, as C₆H₁₂NO₄⁻", "note": "[In(H₂O)₆]³⁺ + C₆H₁₂NO₄⁻ ⇌ [In(C₆H₁₂NO₄)(H₂O)₃]²⁺ + 3 H₂O.", "ωB97M-V": 11.1, "PBE0-D3(BJ)": 10.4, "r²SCAN-D4": 11.1}, {"member": "bromide, as Br⁻", "note": "[In(H₂O)₆]³⁺ + Br⁻ ⇌ [InBr(H₂O)₅]²⁺ + H₂O.", "ωB97M-V": 2.4, "PBE0-D3(BJ)": 2.5, "r²SCAN-D4": 2.2, "CCSD(T)": 4.3}, {"member": "chloride, as Cl⁻", "note": "[In(H₂O)₆]³⁺ + Cl⁻ ⇌ [InCl(H₂O)₅]²⁺ + H₂O.", "ωB97M-V": 1.5, "PBE0-D3(BJ)": 1.1, "r²SCAN-D4": 1.1, "CCSD(T)": 3.2}, {"member": "cyanide, as CN⁻", "note": "[In(H₂O)₆]³⁺ + CN⁻ ⇌ [In(CN)(H₂O)₅]²⁺ + H₂O.", "ωB97M-V": 8.6, "PBE0-D3(BJ)": 8.8, "r²SCAN-D4": 8.3, "CCSD(T)": 10.4}, {"member": "fluoride, as F⁻", "note": "[In(H₂O)₆]³⁺ + F⁻ ⇌ [InF(H₂O)₅]²⁺ + H₂O.", "ωB97M-V": 5.2, "PBE0-D3(BJ)": 4.9, "r²SCAN-D4": 5.2, "CCSD(T)": 7.2}, {"member": "glycinate, as C₂H₄NO₂⁻", "note": "[In(H₂O)₆]³⁺ + C₂H₄NO₂⁻ ⇌ [In(C₂H₄NO₂)(H₂O)₄]²⁺ + 2 H₂O.", "ωB97M-V": 9.1, "PBE0-D3(BJ)": 9.5, "r²SCAN-D4": 7.6, "CCSD(T)": 10.9}, {"member": "glycolate, as C₂H₃O₃⁻", "note": "[In(H₂O)₆]³⁺ + C₂H₃O₃⁻ ⇌ [In(C₂H₃O₃)(H₂O)₄]²⁺ + 2 H₂O.", "ωB97M-V": 4.1, "PBE0-D3(BJ)": 5.6, "r²SCAN-D4": 4.7, "CCSD(T)": 6.0}, {"member": "hexafluoroacetylacetonate, as C₅HF₆O₂⁻", "note": "[In(H₂O)₆]³⁺ + C₅HF₆O₂⁻ ⇌ [In(C₅HF₆O₂)(H₂O)₄]²⁺ + 2 H₂O.", "ωB97M-V": 4.3, "PBE0-D3(BJ)": 5.9, "r²SCAN-D4": 4.9}, {"member": "hypophosphite, as H₂PO₂⁻", "note": "[In(H₂O)₆]³⁺ + H₂PO₂⁻ ⇌ [In(H₂PO₂)(H₂O)₅]²⁺ + H₂O.", "ωB97M-V": 4.1, "PBE0-D3(BJ)": 4.5, "r²SCAN-D4": 4.3, "CCSD(T)": 5.2}, {"member": "imidazole, as C₃H₃N₂⁻", "note": "[In(H₂O)₆]³⁺ + C₃H₃N₂⁻ ⇌ [In(C₃H₄N₂)(OH)(H₂O)₄]²⁺ + H₂O.", "ωB97M-V": 16.5, "PBE0-D3(BJ)": 15.7, "r²SCAN-D4": 15.8, "CCSD(T)": 16.9}, {"member": "iodide, as I⁻", "note": "[In(H₂O)₆]³⁺ + I⁻ ⇌ [InI(H₂O)₅]²⁺ + H₂O.", "ωB97M-V": 2.4, "PBE0-D3(BJ)": 2.3, "r²SCAN-D4": 2.2, "CCSD(T)": 3.8}, {"member": "methanethiolate, as CH₃S⁻", "note": "[In(H₂O)₆]³⁺ + CH₃S⁻ ⇌ [In(CH₃S)(H₂O)₅]²⁺ + H₂O. Its record lists a doubt.", "ωB97M-V": 11.4, "PBE0-D3(BJ)": 11.7, "r²SCAN-D4": 11.3, "CCSD(T)": 12.3}, {"member": "nitrate, as NO₃⁻", "note": "[In(H₂O)₆]³⁺ + NO₃⁻ ⇌ [In(NO₃)(H₂O)₅]²⁺ + H₂O.", "ωB97M-V": -1.1, "PBE0-D3(BJ)": -0.9, "r²SCAN-D4": -0.9, "CCSD(T)": 0.4}, {"member": "peroxide, as HO₂⁻", "note": "[In(H₂O)₆]³⁺ + HO₂⁻ ⇌ [In(HO₂)(H₂O)₅]²⁺ + H₂O.", "ωB97M-V": 7.1, "PBE0-D3(BJ)": 7.3, "r²SCAN-D4": 6.5, "CCSD(T)": 8.7}, {"member": "phenolate, as C₆H₅O⁻", "note": "[In(H₂O)₆]³⁺ + C₆H₅O⁻ ⇌ [In(C₆H₅O)(H₂O)₅]²⁺ + H₂O.", "ωB97M-V": 6.9, "PBE0-D3(BJ)": 6.7, "r²SCAN-D4": 5.1, "CCSD(T)": 7.7}, {"member": "phosphate, as H₂PO₄⁻", "note": "[In(H₂O)₆]³⁺ + H₂PO₄⁻ ⇌ [In(H₂PO₄)(H₂O)₅]²⁺ + H₂O.", "ωB97M-V": 1.9, "PBE0-D3(BJ)": 1.9, "r²SCAN-D4": 1.2, "CCSD(T)": 2.5}, {"member": "picolinate, as C₆H₄NO₂⁻", "note": "[In(H₂O)₆]³⁺ + C₆H₄NO₂⁻ ⇌ [In(C₆H₄NO₂)(H₂O)₄]²⁺ + 2 H₂O.", "ωB97M-V": 10.1, "PBE0-D3(BJ)": 11.2, "r²SCAN-D4": 9.8, "CCSD(T)": 11.6}, {"member": "pyrazole, as C₃H₃N₂⁻", "note": "[In(H₂O)₆]³⁺ + C₃H₃N₂⁻ ⇌ [In(C₃H₄N₂)(OH)(H₂O)₄]²⁺ + H₂O. Its record lists a doubt.", "ωB97M-V": 14.4, "PBE0-D3(BJ)": 12.9, "r²SCAN-D4": 12.1, "CCSD(T)": 14.5}, {"member": "silicate, as H₃SiO₄⁻", "note": "[In(H₂O)₆]³⁺ + H₃SiO₄⁻ ⇌ [In(H₃SiO₄)(H₂O)₅]²⁺ + H₂O.", "ωB97M-V": 6.2, "PBE0-D3(BJ)": 4.9, "r²SCAN-D4": 4.2, "CCSD(T)": 7.0}, {"member": "succinimidate, as C₄H₄NO₂⁻", "note": "[In(H₂O)₆]³⁺ + C₄H₄NO₂⁻ ⇌ [In(C₄H₄NO₂)(H₂O)₅]²⁺ + H₂O. Its record lists a doubt.", "ωB97M-V": 9.1, "PBE0-D3(BJ)": 10.8, "r²SCAN-D4": 9.6, "CCSD(T)": 9.3}, {"member": "sulfamate, as H₂NSO₃⁻", "note": "[In(H₂O)₆]³⁺ + H₂NSO₃⁻ ⇌ [In(H₂NSO₃)(H₂O)₅]²⁺ + H₂O.", "ωB97M-V": -0.8, "PBE0-D3(BJ)": 0.5, "r²SCAN-D4": -0.5, "CCSD(T)": 0.2}, {"member": "sulfide, as HS⁻", "note": "[In(H₂O)₆]³⁺ + HS⁻ ⇌ [In(HS)(H₂O)₅]²⁺ + H₂O.", "ωB97M-V": 9.7, "PBE0-D3(BJ)": 9.5, "r²SCAN-D4": 9.4, "CCSD(T)": 11.0}, {"member": "tetrazolate, as CHN₄⁻", "note": "[In(H₂O)₆]³⁺ + CHN₄⁻ ⇌ [In(CHN₄)(H₂O)₅]²⁺ + H₂O.", "ωB97M-V": 5.4, "PBE0-D3(BJ)": 4.4, "r²SCAN-D4": 4.7, "CCSD(T)": 5.7}, {"member": "thiocyanate, as NCS⁻", "note": "[In(H₂O)₆]³⁺ + NCS⁻ ⇌ [In(NCS)(H₂O)₅]²⁺ + H₂O.", "ωB97M-V": 3.4, "PBE0-D3(BJ)": 3.7, "r²SCAN-D4": 2.8, "CCSD(T)": 3.5}, {"member": "trifluoroacetate, as C₂F₃O₂⁻", "note": "[In(H₂O)₆]³⁺ + C₂F₃O₂⁻ ⇌ [In(C₂F₃O₂)(H₂O)₅]²⁺ + H₂O.", "ωB97M-V": 1.8, "PBE0-D3(BJ)": 3.1, "r²SCAN-D4": 2.3, "CCSD(T)": 2.6}, {"member": "β-alaninate, as C₃H₆NO₂⁻", "note": "[In(H₂O)₆]³⁺ + C₃H₆NO₂⁻ ⇌ [In(C₃H₇NO₂)(OH)(H₂O)₄]²⁺ + H₂O.", "ωB97M-V": 9.6, "PBE0-D3(BJ)": 9.7, "r²SCAN-D4": 10.1, "CCSD(T)": 10.9}], "agreement": {"margin": 0.5, "all methods": {"on_each_member's_sign": {"agree": 41, "disagree": 0, "too_close_to_tell": 2}, "on_each_pair's_order": {"agree": 750, "disagree": 49, "too_close_to_tell": 104}}, "PBE0-D3(BJ) against ωB97M-V": {"on_each_member's_sign": {"agree": 42, "disagree": 0, "too_close_to_tell": 1}, "on_each_pair's_order": {"agree": 787, "disagree": 25, "too_close_to_tell": 91}, "mean_difference": 0.165, "mean_absolute_difference_as_percent_of_the_mean_size": 10.3, "mean_absolute_difference_in_changes_between_members_as_percent_of_their_mean_size": 22.7}, "r²SCAN-D4 against ωB97M-V": {"on_each_member's_sign": {"agree": 42, "disagree": 0, "too_close_to_tell": 1}, "on_each_pair's_order": {"agree": 785, "disagree": 10, "too_close_to_tell": 108}, "mean_difference": -0.349, "mean_absolute_difference_as_percent_of_the_mean_size": 7.9, "mean_absolute_difference_in_changes_between_members_as_percent_of_their_mean_size": 16.5}, "CCSD(T) against ωB97M-V": {"on_each_member's_sign": {"agree": 32, "disagree": 0, "too_close_to_tell": 2}, "on_each_pair's_order": {"agree": 496, "disagree": 7, "too_close_to_tell": 58}, "mean_difference": 1.05, "mean_absolute_difference_as_percent_of_the_mean_size": 15.6, "mean_absolute_difference_in_changes_between_members_as_percent_of_their_mean_size": 17.2}}}, {"quantity": "log₁₀ K of binding, with no outer waters", "methods_and_checks": ["Single points in def2-TZVPD and SMD water, with any CCSD(T) in a local approximation (DLPNO) and near its basis limit, on B3LYP-D4's structures and vibrations of the lowest forms that a learned potential proposed, at 25 °C. Each species' form was chosen by ωB97M-V, allowing for outer waters, and so needn't be its lowest without them, or in another method. Against 553 binding constants that were measured, or follow from measured constants, ωB97M-V's values with no outer waters were 9.3 powers of ten off on average (185% of their mean size), with a mean error of +9.3. The other methods' average misses were: PBE0-D3(BJ) 10.0, r²SCAN-D4 10.1, LC-ωPBE-D3(BJ) 10.4, CCSD(T) 9.1 (on 188). Between like-charged cases that differ only in the ion or the ligand, the 2741 changes were off by 121% of their measured mean size, and 93% of the 1754 of a power of ten or more had the right sign. Within one oxidation state, the 2708 changes were off by 120% of their measured mean size, and 93% of the 1736 of a power of ten or more had the right sign. The check of ωB97M-V, whose marks were 2 powers of ten, 50% and 85%, was missed."], "members": [{"member": "1,2,3-triazole, as C₂H₂N₃⁻", "note": "[In(H₂O)₆]³⁺ + C₂H₂N₃⁻ ⇌ [In(C₂H₃N₃)(OH)(H₂O)₄]²⁺ + H₂O.", "ωB97M-V": 15.5, "PBE0-D3(BJ)": 16.7, "r²SCAN-D4": 16.4, "LC-ωPBE-D3(BJ)": 17.1, "CCSD(T)": 15.8}, {"member": "1,2,4-triazole, as C₂H₂N₃⁻", "note": "[In(H₂O)₆]³⁺ + C₂H₂N₃⁻ ⇌ [In(C₂H₃N₃)(OH)(H₂O)₄]²⁺ + H₂O.", "ωB97M-V": 16.5, "PBE0-D3(BJ)": 17.6, "r²SCAN-D4": 17.1, "LC-ωPBE-D3(BJ)": 18.3, "CCSD(T)": 16.7}, {"member": "3-amino-1,2,4-triazole, as C₂H₃N₄⁻", "note": "[In(H₂O)₆]³⁺ + C₂H₃N₄⁻ ⇌ [In(C₂H₄N₄)(OH)(H₂O)₄]²⁺ + H₂O.", "ωB97M-V": 21.7, "PBE0-D3(BJ)": 23.5, "r²SCAN-D4": 23.1, "LC-ωPBE-D3(BJ)": 23.8, "CCSD(T)": 21.1}, {"member": "5-aminotetrazolate, as CH₂N₅⁻", "note": "[In(H₂O)₆]³⁺ + CH₂N₅⁻ ⇌ [In(CH₃N₅)(OH)(H₂O)₄]²⁺ + H₂O.", "ωB97M-V": 12.1, "PBE0-D3(BJ)": 13.8, "r²SCAN-D4": 13.5, "LC-ωPBE-D3(BJ)": 13.8, "CCSD(T)": 11.4}, {"member": "8-hydroxyquinolinate, as C₉H₆NO⁻", "note": "[In(H₂O)₆]³⁺ + C₉H₆NO⁻ ⇌ [In(C₉H₆NO)(H₂O)₄]²⁺ + 2 H₂O. Its record lists a doubt.", "ωB97M-V": 24.0, "PBE0-D3(BJ)": 24.6, "r²SCAN-D4": 23.6, "LC-ωPBE-D3(BJ)": 25.5}, {"member": "L-alaninate, as C₃H₆NO₂⁻", "note": "[In(H₂O)₆]³⁺ + C₃H₆NO₂⁻ ⇌ [In(C₃H₇NO₂)(OH)(H₂O)₄]²⁺ + H₂O. Its record lists a doubt.", "ωB97M-V": 18.1, "PBE0-D3(BJ)": 19.3, "r²SCAN-D4": 19.9, "LC-ωPBE-D3(BJ)": 18.7, "CCSD(T)": 19.7}, {"member": "L-histidinate, as C₆H₈N₃O₂⁻", "note": "[In(H₂O)₆]³⁺ + C₆H₈N₃O₂⁻ ⇌ [In(C₆H₈N₃O₂)(H₂O)₃]²⁺ + 3 H₂O. Its record lists a doubt.", "ωB97M-V": 26.3, "PBE0-D3(BJ)": 27.5, "r²SCAN-D4": 25.8, "LC-ωPBE-D3(BJ)": 29.2}, {"member": "L-lactate, as C₃H₅O₃⁻", "note": "[In(H₂O)₆]³⁺ + C₃H₅O₃⁻ ⇌ [In(C₃H₅O₃)(H₂O)₄]²⁺ + 2 H₂O.", "ωB97M-V": 9.7, "PBE0-D3(BJ)": 9.8, "r²SCAN-D4": 9.4, "LC-ωPBE-D3(BJ)": 10.3, "CCSD(T)": 11.5}, {"member": "L-methioninate, as C₅H₁₀NO₂S⁻", "note": "[In(H₂O)₆]³⁺ + C₅H₁₀NO₂S⁻ ⇌ [In(C₅H₁₀NO₂S)(H₂O)₄]²⁺ + 2 H₂O.", "ωB97M-V": 18.0, "PBE0-D3(BJ)": 19.7, "r²SCAN-D4": 19.1, "LC-ωPBE-D3(BJ)": 19.7}, {"member": "L-prolinate, as C₅H₈NO₂⁻", "note": "[In(H₂O)₆]³⁺ + C₅H₈NO₂⁻ ⇌ [In(C₅H₈NO₂)(H₂O)₄]²⁺ + 2 H₂O.", "ωB97M-V": 19.0, "PBE0-D3(BJ)": 20.0, "r²SCAN-D4": 19.0, "LC-ωPBE-D3(BJ)": 20.5, "CCSD(T)": 21.0}, {"member": "L-serinate, as C₃H₆NO₃⁻", "note": "[In(H₂O)₆]³⁺ + C₃H₆NO₃⁻ ⇌ [In(C₃H₆NO₃)(H₂O)₄]²⁺ + 2 H₂O.", "ωB97M-V": 19.0, "PBE0-D3(BJ)": 20.2, "r²SCAN-D4": 19.4, "LC-ωPBE-D3(BJ)": 20.2, "CCSD(T)": 20.7}, {"member": "acetate, as C₂H₃O₂⁻", "note": "[In(H₂O)₆]³⁺ + C₂H₃O₂⁻ ⇌ [In(C₂H₃O₂)(H₂O)₅]²⁺ + H₂O.", "ωB97M-V": 12.7, "PBE0-D3(BJ)": 13.3, "r²SCAN-D4": 13.8, "LC-ωPBE-D3(BJ)": 12.6, "CCSD(T)": 13.5}, {"member": "acetohydroxamate, as C₂H₄NO₂⁻", "note": "[In(H₂O)₆]³⁺ + C₂H₄NO₂⁻ ⇌ [In(C₂H₄NO₂)(H₂O)₄]²⁺ + 2 H₂O.", "ωB97M-V": 23.3, "PBE0-D3(BJ)": 23.2, "r²SCAN-D4": 23.2, "LC-ωPBE-D3(BJ)": 23.6, "CCSD(T)": 24.8}, {"member": "acetylacetonate, as C₅H₇O₂⁻", "note": "[In(H₂O)₆]³⁺ + C₅H₇O₂⁻ ⇌ [In(C₅H₇O₂)(H₂O)₄]²⁺ + 2 H₂O. Its record lists a doubt.", "ωB97M-V": 20.3, "PBE0-D3(BJ)": 20.4, "r²SCAN-D4": 20.2, "LC-ωPBE-D3(BJ)": 20.9, "CCSD(T)": 21.4}, {"member": "benzimidazole, as C₇H₅N₂⁻", "note": "[In(H₂O)₆]³⁺ + C₇H₅N₂⁻ ⇌ [In(C₇H₆N₂)(OH)(H₂O)₄]²⁺ + H₂O.", "ωB97M-V": 20.7, "PBE0-D3(BJ)": 21.5, "r²SCAN-D4": 20.6, "LC-ωPBE-D3(BJ)": 23.1}, {"member": "benzoate, as C₇H₅O₂⁻", "note": "[In(H₂O)₆]³⁺ + C₇H₅O₂⁻ ⇌ [In(C₇H₅O₂)(H₂O)₅]²⁺ + H₂O.", "ωB97M-V": 12.0, "PBE0-D3(BJ)": 12.8, "r²SCAN-D4": 13.1, "LC-ωPBE-D3(BJ)": 12.0}, {"member": "benzotriazole, as C₆H₄N₃⁻", "note": "[In(H₂O)₆]³⁺ + C₆H₄N₃⁻ ⇌ [In(C₆H₄N₃)(H₂O)₆]²⁺.", "ωB97M-V": 9.4, "PBE0-D3(BJ)": 9.6, "r²SCAN-D4": 10.0, "LC-ωPBE-D3(BJ)": 9.3}, {"member": "bicinate, as C₆H₁₂NO₄⁻", "note": "[In(H₂O)₆]³⁺ + C₆H₁₂NO₄⁻ ⇌ [In(C₆H₁₂NO₄)(H₂O)₃]²⁺ + 3 H₂O.", "ωB97M-V": 22.5, "PBE0-D3(BJ)": 21.7, "r²SCAN-D4": 21.7, "LC-ωPBE-D3(BJ)": 23.3}, {"member": "bromide, as Br⁻", "note": "[In(H₂O)₆]³⁺ + Br⁻ ⇌ [InBr(H₂O)₅]²⁺ + H₂O.", "ωB97M-V": 11.4, "PBE0-D3(BJ)": 12.4, "r²SCAN-D4": 12.1, "LC-ωPBE-D3(BJ)": 11.8, "CCSD(T)": 13.2}, {"member": "chloride, as Cl⁻", "note": "[In(H₂O)₆]³⁺ + Cl⁻ ⇌ [InCl(H₂O)₅]²⁺ + H₂O.", "ωB97M-V": 14.0, "PBE0-D3(BJ)": 14.8, "r²SCAN-D4": 14.7, "LC-ωPBE-D3(BJ)": 14.4, "CCSD(T)": 15.8}, {"member": "cyanide, as CN⁻", "note": "[In(H₂O)₆]³⁺ + CN⁻ ⇌ [In(CN)(H₂O)₅]²⁺ + H₂O.", "ωB97M-V": 15.3, "PBE0-D3(BJ)": 16.9, "r²SCAN-D4": 15.9, "LC-ωPBE-D3(BJ)": 16.6, "CCSD(T)": 17.1}, {"member": "fluoride, as F⁻", "note": "[In(H₂O)₆]³⁺ + F⁻ ⇌ [InF(H₂O)₅]²⁺ + H₂O.", "ωB97M-V": 21.0, "PBE0-D3(BJ)": 21.0, "r²SCAN-D4": 22.3, "LC-ωPBE-D3(BJ)": 20.3, "CCSD(T)": 23.0}, {"member": "glycinate, as C₂H₄NO₂⁻", "note": "[In(H₂O)₆]³⁺ + C₂H₄NO₂⁻ ⇌ [In(C₂H₄NO₂)(H₂O)₄]²⁺ + 2 H₂O.", "ωB97M-V": 19.6, "PBE0-D3(BJ)": 20.7, "r²SCAN-D4": 19.9, "LC-ωPBE-D3(BJ)": 20.9, "CCSD(T)": 21.5}, {"member": "glycolate, as C₂H₃O₃⁻", "note": "[In(H₂O)₆]³⁺ + C₂H₃O₃⁻ ⇌ [In(C₂H₃O₃)(H₂O)₄]²⁺ + 2 H₂O.", "ωB97M-V": 10.0, "PBE0-D3(BJ)": 9.9, "r²SCAN-D4": 9.8, "LC-ωPBE-D3(BJ)": 10.4, "CCSD(T)": 11.9}, {"member": "hexafluoroacetylacetonate, as C₅HF₆O₂⁻", "note": "[In(H₂O)₆]³⁺ + C₅HF₆O₂⁻ ⇌ [In(C₅HF₆O₂)(H₂O)₄]²⁺ + 2 H₂O.", "ωB97M-V": 7.8, "PBE0-D3(BJ)": 7.9, "r²SCAN-D4": 7.5, "LC-ωPBE-D3(BJ)": 8.2}, {"member": "hypophosphite, as H₂PO₂⁻", "note": "[In(H₂O)₆]³⁺ + H₂PO₂⁻ ⇌ [In(H₂PO₂)(H₂O)₅]²⁺ + H₂O.", "ωB97M-V": 11.3, "PBE0-D3(BJ)": 11.8, "r²SCAN-D4": 11.6, "LC-ωPBE-D3(BJ)": 11.6, "CCSD(T)": 12.4}, {"member": "imidazole, as C₃H₃N₂⁻", "note": "[In(H₂O)₆]³⁺ + C₃H₃N₂⁻ ⇌ [In(C₃H₄N₂)(OH)(H₂O)₄]²⁺ + H₂O.", "ωB97M-V": 24.1, "PBE0-D3(BJ)": 25.1, "r²SCAN-D4": 24.7, "LC-ωPBE-D3(BJ)": 26.2, "CCSD(T)": 24.5}, {"member": "iodide, as I⁻", "note": "[In(H₂O)₆]³⁺ + I⁻ ⇌ [InI(H₂O)₅]²⁺ + H₂O.", "ωB97M-V": 8.4, "PBE0-D3(BJ)": 9.7, "r²SCAN-D4": 9.1, "LC-ωPBE-D3(BJ)": 8.7, "CCSD(T)": 9.7}, {"member": "methanethiolate, as CH₃S⁻", "note": "[In(H₂O)₆]³⁺ + CH₃S⁻ ⇌ [In(CH₃S)(H₂O)₅]²⁺ + H₂O. Its record lists a doubt.", "ωB97M-V": 25.2, "PBE0-D3(BJ)": 27.0, "r²SCAN-D4": 26.3, "LC-ωPBE-D3(BJ)": 26.2, "CCSD(T)": 26.1}, {"member": "nitrate, as NO₃⁻", "note": "[In(H₂O)₆]³⁺ + NO₃⁻ ⇌ [In(NO₃)(H₂O)₅]²⁺ + H₂O.", "ωB97M-V": 2.9, "PBE0-D3(BJ)": 2.7, "r²SCAN-D4": 3.5, "LC-ωPBE-D3(BJ)": 2.3, "CCSD(T)": 4.4}, {"member": "peroxide, as HO₂⁻", "note": "[In(H₂O)₆]³⁺ + HO₂⁻ ⇌ [In(HO₂)(H₂O)₅]²⁺ + H₂O.", "ωB97M-V": 17.4, "PBE0-D3(BJ)": 18.1, "r²SCAN-D4": 19.0, "LC-ωPBE-D3(BJ)": 17.0, "CCSD(T)": 19.0}, {"member": "phenolate, as C₆H₅O⁻", "note": "[In(H₂O)₆]³⁺ + C₆H₅O⁻ ⇌ [In(C₆H₅O)(H₂O)₅]²⁺ + H₂O.", "ωB97M-V": 15.3, "PBE0-D3(BJ)": 15.0, "r²SCAN-D4": 14.5, "LC-ωPBE-D3(BJ)": 15.4, "CCSD(T)": 16.1}, {"member": "phosphate, as H₂PO₄⁻", "note": "[In(H₂O)₆]³⁺ + H₂PO₄⁻ ⇌ [In(H₂PO₄)(H₂O)₅]²⁺ + H₂O.", "ωB97M-V": 9.4, "PBE0-D3(BJ)": 10.0, "r²SCAN-D4": 10.0, "LC-ωPBE-D3(BJ)": 9.5, "CCSD(T)": 10.0}, {"member": "picolinate, as C₆H₄NO₂⁻", "note": "[In(H₂O)₆]³⁺ + C₆H₄NO₂⁻ ⇌ [In(C₆H₄NO₂)(H₂O)₄]²⁺ + 2 H₂O.", "ωB97M-V": 17.0, "PBE0-D3(BJ)": 18.0, "r²SCAN-D4": 17.3, "LC-ωPBE-D3(BJ)": 18.4, "CCSD(T)": 18.6}, {"member": "pyrazole, as C₃H₃N₂⁻", "note": "[In(H₂O)₆]³⁺ + C₃H₃N₂⁻ ⇌ [In(C₃H₄N₂)(OH)(H₂O)₄]²⁺ + H₂O. Its record lists a doubt.", "ωB97M-V": 24.0, "PBE0-D3(BJ)": 25.0, "r²SCAN-D4": 24.5, "LC-ωPBE-D3(BJ)": 25.9, "CCSD(T)": 24.1}, {"member": "silicate, as H₃SiO₄⁻", "note": "[In(H₂O)₆]³⁺ + H₃SiO₄⁻ ⇌ [In(H₃SiO₄)(H₂O)₅]²⁺ + H₂O.", "ωB97M-V": 17.2, "PBE0-D3(BJ)": 18.0, "r²SCAN-D4": 18.0, "LC-ωPBE-D3(BJ)": 17.5, "CCSD(T)": 18.0}, {"member": "succinimidate, as C₄H₄NO₂⁻", "note": "[In(H₂O)₆]³⁺ + C₄H₄NO₂⁻ ⇌ [In(C₄H₄NO₂)(H₂O)₅]²⁺ + H₂O. Its record lists a doubt.", "ωB97M-V": 15.6, "PBE0-D3(BJ)": 17.0, "r²SCAN-D4": 16.5, "LC-ωPBE-D3(BJ)": 16.6, "CCSD(T)": 15.8}, {"member": "sulfamate, as H₂NSO₃⁻", "note": "[In(H₂O)₆]³⁺ + H₂NSO₃⁻ ⇌ [In(H₂NSO₃)(H₂O)₅]²⁺ + H₂O.", "ωB97M-V": 3.1, "PBE0-D3(BJ)": 4.7, "r²SCAN-D4": 4.5, "LC-ωPBE-D3(BJ)": 3.6, "CCSD(T)": 4.0}, {"member": "sulfide, as HS⁻", "note": "[In(H₂O)₆]³⁺ + HS⁻ ⇌ [In(HS)(H₂O)₅]²⁺ + H₂O.", "ωB97M-V": 21.3, "PBE0-D3(BJ)": 22.8, "r²SCAN-D4": 22.2, "LC-ωPBE-D3(BJ)": 22.2, "CCSD(T)": 22.6}, {"member": "tetrazolate, as CHN₄⁻", "note": "[In(H₂O)₆]³⁺ + CHN₄⁻ ⇌ [In(CHN₄)(H₂O)₅]²⁺ + H₂O.", "ωB97M-V": 8.8, "PBE0-D3(BJ)": 9.7, "r²SCAN-D4": 9.0, "LC-ωPBE-D3(BJ)": 9.7, "CCSD(T)": 9.1}, {"member": "thiocyanate, as NCS⁻", "note": "[In(H₂O)₆]³⁺ + NCS⁻ ⇌ [In(NCS)(H₂O)₅]²⁺ + H₂O.", "ωB97M-V": 8.9, "PBE0-D3(BJ)": 10.1, "r²SCAN-D4": 10.0, "LC-ωPBE-D3(BJ)": 9.8, "CCSD(T)": 9.0}, {"member": "trifluoroacetate, as C₂F₃O₂⁻", "note": "[In(H₂O)₆]³⁺ + C₂F₃O₂⁻ ⇌ [In(C₂F₃O₂)(H₂O)₅]²⁺ + H₂O.", "ωB97M-V": 5.4, "PBE0-D3(BJ)": 5.7, "r²SCAN-D4": 5.9, "LC-ωPBE-D3(BJ)": 5.2, "CCSD(T)": 6.2}, {"member": "β-alaninate, as C₃H₆NO₂⁻", "note": "[In(H₂O)₆]³⁺ + C₃H₆NO₂⁻ ⇌ [In(C₃H₇NO₂)(OH)(H₂O)₄]²⁺ + H₂O.", "ωB97M-V": 19.2, "PBE0-D3(BJ)": 20.7, "r²SCAN-D4": 21.3, "LC-ωPBE-D3(BJ)": 19.9, "CCSD(T)": 20.4}], "agreement": {"margin": 0.5, "all methods": {"on_each_member's_sign": {"agree": 43, "disagree": 0}, "on_each_pair's_order": {"agree": 790, "disagree": 29, "too_close_to_tell": 84}}, "PBE0-D3(BJ) against ωB97M-V": {"on_each_member's_sign": {"agree": 43, "disagree": 0}, "on_each_pair's_order": {"agree": 836, "disagree": 2, "too_close_to_tell": 65}, "mean_difference": 0.826, "mean_absolute_difference_as_percent_of_the_mean_size": 5.7, "mean_absolute_difference_in_changes_between_members_as_percent_of_their_mean_size": 10.2}, "r²SCAN-D4 against ωB97M-V": {"on_each_member's_sign": {"agree": 43, "disagree": 0}, "on_each_pair's_order": {"agree": 840, "disagree": 6, "too_close_to_tell": 57}, "mean_difference": 0.572, "mean_absolute_difference_as_percent_of_the_mean_size": 4.7, "mean_absolute_difference_in_changes_between_members_as_percent_of_their_mean_size": 10.9}, "LC-ωPBE-D3(BJ) against ωB97M-V": {"on_each_member's_sign": {"agree": 43, "disagree": 0}, "on_each_pair's_order": {"agree": 836, "disagree": 6, "too_close_to_tell": 61}, "mean_difference": 0.833, "mean_absolute_difference_as_percent_of_the_mean_size": 5.9, "mean_absolute_difference_in_changes_between_members_as_percent_of_their_mean_size": 13.3}, "CCSD(T) against ωB97M-V": {"on_each_member's_sign": {"agree": 35, "disagree": 0}, "on_each_pair's_order": {"agree": 549, "disagree": 4, "too_close_to_tell": 42}, "mean_difference": 1.04, "mean_absolute_difference_as_percent_of_the_mean_size": 7.3, "mean_absolute_difference_in_changes_between_members_as_percent_of_their_mean_size": 12.2}}}, {"quantity": "the product's shortest bond from the centre to that ligand, in Å", "methods_and_checks": ["B3LYP-D4 in C-PCM water, with no outer waters. Each species' form was chosen by ωB97M-V, allowing for outer waters, and so needn't be its lowest without them, or in another method."], "members": [{"member": "1,2,3-triazole, as C₂H₂N₃⁻", "note": "In [In(C₂H₃N₃)(OH)(H₂O)₄]²⁺.", "B3LYP-D4": 2.242}, {"member": "1,2,4-triazole, as C₂H₂N₃⁻", "note": "In [In(C₂H₃N₃)(OH)(H₂O)₄]²⁺.", "B3LYP-D4": 2.231}, {"member": "3-amino-1,2,4-triazole, as C₂H₃N₄⁻", "note": "In [In(C₂H₄N₄)(OH)(H₂O)₄]²⁺.", "B3LYP-D4": 2.196}, {"member": "5-aminotetrazolate, as CH₂N₅⁻", "note": "In [In(CH₃N₅)(OH)(H₂O)₄]²⁺.", "B3LYP-D4": 2.227}, {"member": "8-hydroxyquinolinate, as C₉H₆NO⁻", "note": "In [In(C₉H₆NO)(H₂O)₄]²⁺.", "B3LYP-D4": 2.119}, {"member": "L-alaninate, as C₃H₆NO₂⁻", "note": "In [In(C₃H₇NO₂)(OH)(H₂O)₄]²⁺.", "B3LYP-D4": 2.161}, {"member": "L-histidinate, as C₆H₈N₃O₂⁻", "note": "In [In(C₆H₈N₃O₂)(H₂O)₃]²⁺.", "B3LYP-D4": 2.186}, {"member": "L-lactate, as C₃H₅O₃⁻", "note": "In [In(C₃H₅O₃)(H₂O)₄]²⁺.", "B3LYP-D4": 2.118}, {"member": "L-methioninate, as C₅H₁₀NO₂S⁻", "note": "In [In(C₅H₁₀NO₂S)(H₂O)₄]²⁺.", "B3LYP-D4": 2.242}, {"member": "L-prolinate, as C₅H₈NO₂⁻", "note": "In [In(C₅H₈NO₂)(H₂O)₄]²⁺.", "B3LYP-D4": 2.132}, {"member": "L-serinate, as C₃H₆NO₃⁻", "note": "In [In(C₃H₆NO₃)(H₂O)₄]²⁺.", "B3LYP-D4": 2.15}, {"member": "acetate, as C₂H₃O₂⁻", "note": "In [In(C₂H₃O₂)(H₂O)₅]²⁺.", "B3LYP-D4": 2.124}, {"member": "acetohydroxamate, as C₂H₄NO₂⁻", "note": "In [In(C₂H₄NO₂)(H₂O)₄]²⁺.", "B3LYP-D4": 2.135}, {"member": "acetylacetonate, as C₅H₇O₂⁻", "note": "In [In(C₅H₇O₂)(H₂O)₄]²⁺.", "B3LYP-D4": 2.118}, {"member": "benzimidazole, as C₇H₅N₂⁻", "note": "In [In(C₇H₆N₂)(OH)(H₂O)₄]²⁺.", "B3LYP-D4": 2.174}, {"member": "benzoate, as C₇H₅O₂⁻", "note": "In [In(C₇H₅O₂)(H₂O)₅]²⁺.", "B3LYP-D4": 2.117}, {"member": "benzotriazole, as C₆H₄N₃⁻", "note": "In [In(C₆H₄N₃)(H₂O)₆]²⁺.", "B3LYP-D4": 2.149}, {"member": "bicinate, as C₆H₁₂NO₄⁻", "note": "In [In(C₆H₁₂NO₄)(H₂O)₃]²⁺.", "B3LYP-D4": 2.17}, {"member": "bromide, as Br⁻", "note": "In [InBr(H₂O)₅]²⁺.", "B3LYP-D4": 2.543}, {"member": "chloride, as Cl⁻", "note": "In [InCl(H₂O)₅]²⁺.", "B3LYP-D4": 2.402}, {"member": "cyanide, as CN⁻", "note": "In [In(CN)(H₂O)₅]²⁺.", "B3LYP-D4": 2.176}, {"member": "fluoride, as F⁻", "note": "In [InF(H₂O)₅]²⁺.", "B3LYP-D4": 2.023}, {"member": "glycinate, as C₂H₄NO₂⁻", "note": "In [In(C₂H₄NO₂)(H₂O)₄]²⁺.", "B3LYP-D4": 2.143}, {"member": "glycolate, as C₂H₃O₃⁻", "note": "In [In(C₂H₃O₃)(H₂O)₄]²⁺.", "B3LYP-D4": 2.117}, {"member": "hexafluoroacetylacetonate, as C₅HF₆O₂⁻", "note": "In [In(C₅HF₆O₂)(H₂O)₄]²⁺.", "B3LYP-D4": 2.159}, {"member": "hypophosphite, as H₂PO₂⁻", "note": "In [In(H₂PO₂)(H₂O)₅]²⁺.", "B3LYP-D4": 2.105}, {"member": "imidazole, as C₃H₃N₂⁻", "note": "In [In(C₃H₄N₂)(OH)(H₂O)₄]²⁺.", "B3LYP-D4": 2.169}, {"member": "iodide, as I⁻", "note": "In [InI(H₂O)₅]²⁺.", "B3LYP-D4": 2.739}, {"member": "methanethiolate, as CH₃S⁻", "note": "In [In(CH₃S)(H₂O)₅]²⁺.", "B3LYP-D4": 2.429}, {"member": "nitrate, as NO₃⁻", "note": "In [In(NO₃)(H₂O)₅]²⁺.", "B3LYP-D4": 2.185}, {"member": "peroxide, as HO₂⁻", "note": "In [In(HO₂)(H₂O)₅]²⁺.", "B3LYP-D4": 2.101}, {"member": "phenolate, as C₆H₅O⁻", "note": "In [In(C₆H₅O)(H₂O)₅]²⁺.", "B3LYP-D4": 2.066}, {"member": "phosphate, as H₂PO₄⁻", "note": "In [In(H₂PO₄)(H₂O)₅]²⁺.", "B3LYP-D4": 2.123}, {"member": "picolinate, as C₆H₄NO₂⁻", "note": "In [In(C₆H₄NO₂)(H₂O)₄]²⁺.", "B3LYP-D4": 2.148}, {"member": "pyrazole, as C₃H₃N₂⁻", "note": "In [In(C₃H₄N₂)(OH)(H₂O)₄]²⁺.", "B3LYP-D4": 2.209}, {"member": "silicate, as H₃SiO₄⁻", "note": "In [In(H₃SiO₄)(H₂O)₅]²⁺.", "B3LYP-D4": 2.071}, {"member": "succinimidate, as C₄H₄NO₂⁻", "note": "In [In(C₄H₄NO₂)(H₂O)₅]²⁺.", "B3LYP-D4": 2.186}, {"member": "sulfamate, as H₂NSO₃⁻", "note": "In [In(H₂NSO₃)(H₂O)₅]²⁺.", "B3LYP-D4": 2.279}, {"member": "sulfide, as HS⁻", "note": "In [In(HS)(H₂O)₅]²⁺.", "B3LYP-D4": 2.439}, {"member": "tetrazolate, as CHN₄⁻", "note": "In [In(CHN₄)(H₂O)₅]²⁺.", "B3LYP-D4": 2.168}, {"member": "thiocyanate, as NCS⁻", "note": "In [In(NCS)(H₂O)₅]²⁺.", "B3LYP-D4": 2.094}, {"member": "trifluoroacetate, as C₂F₃O₂⁻", "note": "In [In(C₂F₃O₂)(H₂O)₅]²⁺.", "B3LYP-D4": 2.156}, {"member": "β-alaninate, as C₃H₆NO₂⁻", "note": "In [In(C₃H₇NO₂)(OH)(H₂O)₄]²⁺.", "B3LYP-D4": 2.159}]}]}